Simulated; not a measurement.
{"formula": "MnAg4Au5", "space_group": "P4/mmm", "property": "magnetic ground state among collinear orders", "method": {"name": "r²SCAN", "program": "dft", "known_error": "On metals of V to Ni other than oxides and halides in our tests, it told rightly whether a magnet has a net moment or is an antiferromagnet in 82 of 96, made strong magnets' net moments 14% too large on average, and gave moments to 13 of 22 that have no magnetic order. Its competing phases and elements may have used any of our builds. Put on one zero, their energies agreed within 0.13 meV per atom in nine of ten, but about one magnetic run in fifty ended in another state."}, "notes": ["The moments are spins alone, and a site's is that within a sphere whose radius is about 0.4 of its atom's shortest bond.", "A label such as Au2 counts that element's sites, in the structure's order.", "The values with spin–orbit coupling rest on a further run, with no atom moved and the spins started along c. All the others leave it out.", "Plain r²SCAN's moments in the antiferromagnetic metals that we tested were about right where the measured ones are large, but 1 to 2 μB too high where those are about 2 μB or less. Plain r²SCAN also gives moments, small or large, to many metals that have no magnetic order."], "caution": "Some of these results are doubtful; see the notes after them.", "values": {"magnetic_order": "antiferromagnetic", "kind_of_order_is_decided_in_this_method": true, "net_moment_μB_per_formula_unit": 0.0, "site_moments_μB": {"Mn": [4.28, -4.28], "Au2": [0.05, -0.05]}, "with_spin_orbit": {"sizes_of_spin_moments_μB": {"Mn": 4.27}}, "without_it_on_the_same_k_points": {"sizes_of_spin_moments_μB": {"Mn": 4.27}}, "list_of_orders": [{"order": "the ground state's order (spins opposed in none of the Mn–Mn pairs at 3.42 Å, none at 4.84 Å and all at 14.80 Å)", "energy_meV_per_magnetic_atom": -17.3}, {"order": "parallel spins", "energy_meV_per_magnetic_atom": 0}, {"order": "spins opposed in half of the Mn–Mn pairs at 3.42 Å, half at 4.84 Å and all at 14.80 Å", "energy_meV_per_magnetic_atom": 19.9}, {"order": "spins opposed in half of the Mn–Mn pairs at 3.42 Å, all at 4.84 Å and all at 14.80 Å", "energy_meV_per_magnetic_atom": 39}, {"order": "spins opposed in all of the Mn–Mn pairs at 3.42 Å, none at 4.84 Å and none at 14.80 Å", "energy_meV_per_magnetic_atom": 84}]}, "structure": {"cell": {"a": 3.436, "c": 14.712}, "sites": [["Mn", "1a", 0, 0, 0], ["Ag", "2g", 0, 0, 0.1986], ["Ag", "2g", 0, 0, 0.3995], ["Au", "1d", 0.5, 0.5, 0.5], ["Au", "2h", 0.5, 0.5, 0.0961], ["Au", "2h", 0.5, 0.5, 0.2988]], "relaxed_in": "r²SCAN", "starting_structure": "a calculated one from the Alexandria database"}, "ground_state": {"method": "r²SCAN", "program": "dft", "energy_above_hull_meV_per_atom": 37}, "notes_on_the_results": {"notes": ["By their coarse meshes of k-points, the list's energies can be several meV off.", "Started from a learned potential's guess instead, DFT relaxes the crystal into another form, with space group P4/mmm and 17.19 Å³ per atom, which is 22 meV per atom lower, and which the energy above the hull doesn't count. That form is antiferromagnetic, with moments of up to 4.20 μB within atomic spheres.", "Spins are parallel out to 14.58 Å, and opposed in all of the Mn–Mn pairs at 14.71 Å and in all at 15.11 Å. The spins form alternating (001) layers, 14.7 Å apart.", "This is the lowest state found from seven collinear starts. The list's distances and energies, per Mn, are from rougher runs with fewer k-points, on the structure relaxed from parallel spins. With the two compared states relaxed and with the full k-points, this state lies 27 meV per Mn below parallel spins. The list leaves out further states, from +44 up."]}}